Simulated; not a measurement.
{"formula": "Sc5Pt4Si6", "space_group": "Immm", "property": "optical response and colour of a metal", "method": {"name": "r²SCAN", "program": "dft", "known_error": "In our tests on 21 metals, its reflectance near 633 nm missed the measured one by 4 percentage points in the median, but by 19 to 28 in copper, TiN and AuAl₂, and in an earlier test by 38 in VN."}, "notes": ["The spectrum is that of independent particles, without local fields or spin–orbit coupling. The free electrons' damping isn't calculated, but taken as 0.1 eV. The transitions between bands are smeared by 0.1 eV, and their lifetimes, which would smooth peaks and dips, are left out.", "A reflectance is a flat surface's at normal incidence, and the colour is that of its mirror reflection in daylight. They and ε are means over polarisations. The film is free-standing and has that mean ε, and the sunlight is AM1.5G. The sphere is far smaller than the wavelength, and a value for a range is a mean over photon energy.", "The lowest plasmon is taken as the first energy at which ε₁ rises through zero with an ε₂ under 2, or under 5 if that zero is sharp. The strongest peak of energy loss can lie far higher. Over 8 eV ε₁ often grazes zero, so the plasmon can be many eV wide, and another zero could have counted. Its energy hasn't been tested against measurement."], "structure": {"cell": {"a": 4.001, "b": 9.363, "c": 13.259}, "sites": [["Sc", "2a", 0, 0, 0], ["Sc", "4h", 0, 0.1723, 0.5], ["Sc", "4i", 0, 0, 0.2748], ["Pt", "8l", 0, 0.2658, 0.1656], ["Si", "4j", 0.5, 0, 0.4118], ["Si", "8l", 0, 0.3748, 0.3506]], "relaxed_in": "r²SCAN", "starting_structure": "a calculated one, made by putting other elements into a structure from the Materials Project or the Crystallography Open Database and relaxing it with the learned potential PET-OMat"}, "values": {"unscreened_plasma_energy_of_free_electrons_eV": 2.28, "least_unscreened_plasma_energy_over_polarisations_eV": 1.42, "polarisation_of_plasmon_and_onset": "along a", "lowest_plasmon_eV": 18.24, "interband_onset_eV": null, "reflectance_percent": {"450 nm": 47, "550 nm": 47, "633 nm": 47, "650 nm": 47}, "permittivity_at_633_nm": {"ε1": 11, "ε2": 18}, "interband_ε2": {"0.5 eV": 33, "0.75 eV": 24, "1 eV": 20, "1.25 eV": 18, "1.5 eV": 19, "2 eV": 19, "3 eV": 17, "5 eV": 9.7}, "colour_CIELAB": {"L*": 75, "a*": 0, "b*": 0, "C*": 0}, "sunlight_absorbed_by_an_opaque_piece_percent": 51, "daylight_through_a_10_nm_film_percent": 23, "width_of_hyperbolic_range_eV": 0.0, "absorption_of_a_small_sphere_in_water_um2_per_um3": {"400 to 700 nm": 11, "700 to 1350 nm": 4.5}, "mean_interband_ε2_from_800_to_2500_nm": 22}, "ground_state": {"method": "r²SCAN", "program": "dft", "energy_above_hull_meV_per_atom": 0, "magnetic_order": "none"}, "notes_on_the_results": {"notes": ["The free electrons' plasma energy is 2.28 eV (3.0 along a, 2.1 along b and 1.4 along c). The plasmon is given for light polarised along a, where the crystal conducts best. That polarisation's ε₁ first rises through zero at 0.78 eV, but with an ε₂ of 26 that is too damped to count as a plasmon. The lowest zero that is sharp, or has little loss, is the plasmon at 18.24 eV.", "For light polarised along a, the ε₂ of the transitions between bands is already over 1 at 0.3 eV, the lowest energy that is looked at, so no onset is given. A clear window, in which it stays under 1 just above the plasmon, is looked for only where the plasmon lies under 5 eV.", "At 633 nm, depending on the polarisation, it reflects 50% along a, 46% along b and 46% along c, a contrast of 5 points by the unrounded values.", "The absorption of a small sphere of it in water has no strong, clear peak between 0.5 and 5 eV, but rises to 48 μm² per μm³ by 5 eV. The sphere's plasmon needs ε₁ near −3.5 and a small ε₂.", "From 3.70 eV to 4.96 eV, ε₁ is negative for one polarisation and positive for another, and that is the widest of several such stretches. But to count as hyperbolic it has to be larger in size than ε₂ in both, and no such range is 0.05 eV wide. Within that stretch it comes nearest at 4.25 eV, where ε is −1.6 + 11i along a, 2.1 + 12i along b and −2.1 + 12i along c."]}, "run_times": {"this_property": ["r²SCAN single point with independent-particle optics (15 atoms, 288 k-points, 144-point k-mesh for the optics, 195 bands, k·p interpolation between the k-points): 45 s on 16 vCPUs (AMD EPYC)."]}}